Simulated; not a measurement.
{"formula": "CaPtCuAl5", "space_group": "Imm2", "property": "orbital make-up of the electronic states", "method": {"name": "r²SCAN, with Löwdin's projections of the states", "program": "our DFT code", "known_error": "In our tests on 61 crystals, our DFT code and VASP agreed within 0.05 eV on a centre and 1 point on a share nine times in ten, but another choice of orbitals often changes a share by 10 to 60% of itself, and typically moves a centre by 0.1 eV, or by 0.3 for an early metal's d and 0.7 for a metal's p."}, "notes": ["Our DFT code projects the states on free atoms' orbitals, made orthogonal by Löwdin's method, and our own script averages over energy, so counts and shares are approximate.", "A shell's centre is the mean energy of the middle 80% of its filled states, over all its element's atoms, and its marks are the means around their 10% and 90% points. Its count includes its share of the bonds, so a formally empty shell has one too.", "Energies are from the Fermi level, and states are counted down to −12 eV, or −17 for Al 3p. A shell may have gaps between its marks, so its centre is a mean and needn't be a level. Weight in a distant band can pull a mark far out, and the centre too.", "Densities of states are of both spins, and are converged to about 5%, except beside narrow peaks and in dips. Those at the Fermi level are averaged over about 0.1 eV, so beside a steep edge they take in its tail.", "The rest of the states lies in shells that aren't named, such as most elements' outer s, or in no orbital, as between the atoms. Most metals' empty p shells aren't projected on, so their neighbours' counts and shares take in part of that weight.", "The empty d shell of Ca is projected on for the shares, and not for the counts.", "The d shell of Ca is wide enough to take in part of the neighbours' states, so its weight at the Fermi level can be too high.", "These states are calculated without spin–orbit coupling, which would split Pt 5d."], "values": {"filled_shells": {"Pt 5d": {"electrons_per_atom": 9.1, "centre_eV": -4.58, "lower_mark_eV": -6.0, "upper_mark_eV": -2.5}, "Cu 3d": {"electrons_per_atom": 9.7, "centre_eV": -4.11, "lower_mark_eV": -4.8, "upper_mark_eV": -3.2}, "Al 3p": {"electrons_per_atom": 2.3, "centre_eV": -3.71, "lower_mark_eV": -7.9, "upper_mark_eV": -0.8}}, "states_at_the_fermi_level_per_eV_per_atom": 0.24, "mean_states_per_eV_per_atom_in_ranges_from_the_fermi_level": {"−1.5 to 0 eV": 0.35, "−0.3 to 0 eV": 0.24, "0 to 0.3 eV": 0.26, "0 to 1.5 eV": 0.25}, "shares_at_the_fermi_level_percent": {"Al 3p": 57, "Ca 3d": 11, "Pt 5d": 8, "Cu 3d": 3, "the rest": 21}, "states_at_the_fermi_level_per_eV_per_atom_of_its_element": {"Ca 3d": 0.22, "Pt 5d": 0.15, "Cu 3d": 0.06, "Al 3p": 0.22}}, "structure": {"cell": {"a": 3.984, "b": 7.336, "c": 9.687}, "sites": [["Ca", "2a", 0, 0, 0], ["Pt", "2b", 0, 0.5, 0.242], ["Cu", "2b", 0, 0.5, 0.7487], ["Al", "2b", 0, 0.5, 0.9919], ["Al", "4d", 0, 0.186, 0.3447], ["Al", "4d", 0, 0.1903, 0.6527]], "relaxed_in": "r²SCAN", "starting_structure": "a calculated one from the Open Quantum Materials Database"}, "ground_state": {"method": "r²SCAN", "program": "our DFT code", "energy_above_hull_meV_per_atom": 40, "magnetic_order": "none"}, "notes_on_the_results": {"notes": ["Within 1.5 eV of the Fermi level the density of states, per eV and atom and averaged over about 0.1 eV, is highest (0.44) at −1.25 eV. Within 1.5 eV of the Fermi level it is lowest (0.20) at +1.40 eV."]}, "run_times": {"this_property": ["Our DFT code, r²SCAN single point with density of states, 2 runs (8 atoms, 10×10×10 k-mesh, 19×19×19 k-mesh for the density of states): 52 to 56 s each on 16 vCPUs (AMD EPYC).", "Of these, the runs added for the analysis of the shells (methods run: r²SCAN) used 15 vCPU-minutes.", "Of these, the runs added for the analysis of the Fermi level (methods run: r²SCAN) used 14 vCPU-minutes.", "A calculation may also rest on runs that weren't added for it."]}}